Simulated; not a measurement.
{"formula": "Sr3Mg2Cu2Sb4", "space_group": "P-3m1", "property": "band gap", "method": {"name": "HSE06, without phonons or spin–orbit coupling, but for the values that name the coupling", "program": "our DFT code", "known_error": "In our tests on 80 compounds of Cu or Ag, HSE06 missed the measured gap by 0.35 eV on average, and was usually too narrow."}, "notes": ["The change that spin–orbit coupling makes to the gap is from HSE06 made self-consistent with it."], "structure": {"cell": {"a": 4.58, "c": 16.632}, "sites": [["Sr", "1a", 0, 0, 0], ["Sr", "2c", 0, 0, 0.2612], ["Mg", "2d", "1/3", "2/3", 0.4408], ["Cu", "2d", "1/3", "2/3", 0.8687], ["Sb", "2d", "1/3", "2/3", 0.1305], ["Sb", "2d", "1/3", "2/3", 0.6158]], "relaxed_in": "r²SCAN+rVV10", "starting_structure": "a calculated one from the Alexandria database"}, "values": {"band_gap_eV": 0.76, "gap_type": "indirect", "valence_top_at": "Γ", "conduction_bottom_at": "M", "least_direct_gap_eV": 1.57, "least_direct_gap_at": "Γ", "band_gap_with_spin_orbit_eV": 0.59, "least_direct_gap_with_spin_orbit_eV": 1.39}, "ground_state": {"method": "r²SCAN+rVV10", "program": "our DFT code", "energy_above_hull_meV_per_atom": 11, "band_gap_eV": 0.46, "band_gap_with_spin_orbit_eV": 0.33, "magnetic_order": "none"}, "repeats": [{"of": "relaxation and ground state", "report": ["VASP relaxed Sr₃Mg₂Cu₂Sb₄ again in r²SCAN+rVV10, from our DFT code's structure but with its own starting spins, with VASP's own PAW files and energies of the elements. Our DFT code's values are in brackets.", "It has space group P-3m1, with a = 4.580 Å (4.580 Å), c = 16.641 Å (16.632 Å), and no atom shifted by more than 0.005 Å within the cell.", "Formation energy: −0.864 eV per atom (−0.865).", "Volume: 27.49 Å³ per atom (27.47).", "Gap in HSE06: 0.76 eV (0.76).", "Gap in r²SCAN+rVV10: 0.46 eV (0.46).", "For the gap, VASP ran HSE06 on a coarse k-mesh. Its gap is corrected by the change in our DFT code's from that mesh to the ground state's, which is −0.05 eV."], "run_times": {"this_calculation": ["The learned potential PET-OMat, finite-difference Hessian to precondition DFT's relaxation (11 atoms): 12 s on 4 vCPUs (AMD EPYC).", "Our DFT code, HSE06 single point with band energies (11 atoms, 9 k-points, bands at 2 k-points): 11 s on 16 vCPUs (AMD EPYC)."]}}], "run_times": {"this_property": ["Our DFT code, HSE06 single point, 2 runs (11 atoms): 11 s (16 k-points) and 26 s (72 k-points) on 16 vCPUs (AMD EPYC).", "Our DFT code, HSE06+SOC single point (11 atoms, 16 k-points): 75 s on 16 vCPUs (AMD EPYC).", "Together these used 30 vCPU-minutes."]}}